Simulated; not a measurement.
{"series": "on hydroxylated α-Al₂O₃(0001), with 15.3 bridging OH per nm²: M(acac)₂ binds at O–H and loses acac as Hacac", "what_changes": "the central atom M", "about": "These values are gathered from the members' own records, and the series may have further members that aren't given here. A pair of members is compared in the methods that have both. The methods disagree on it if two put it in opposite orders, each by more than any stated margin, and it's otherwise too close to tell if one is within that margin. Signs are counted likewise. A percentage is null where the mean size is within the margin. Agreement between methods doesn't show that they're right.", "quantities": [{"quantity": "the barrier from the lowest earlier minimum on the surface to the saddle, in eV", "methods_and_checks": ["Plane-wave PAW DFT on slabs in VASP 6.6.1, with no zero-point terms. A learned potential proposed the structures, r²SCAN+rVV10 converged them, and any other method is a single point on those. This sort of step missed our check against measurements. Against 4 measured apparent activation energies, of silanes with silica's OH and of water with Al–CH₃, with zero-point terms added, r²SCAN+rVV10 was off by 0.27 eV on average (31% of their mean size), and too low in 2. On the same structures the error was 0.26 eV (30%) in HSE06-D3(BJ), 0.28 eV (33%) in rev-vdW-DF2, 0.48 eV (56%) in RPBE. Of 5 differences over 0.3 eV between those cases, r²SCAN+rVV10 had the right sign in 3, and was off by 0.45 eV (55%) on average. One reference was measured in supercritical CO₂, and one is our slope through two measured rates. No barrier of a metal precursor, or on a nitride, was checked. As a rough test of energies, one molecule's ligand exchanges in r²SCAN+rVV10 released this share of a whole cycle's measured heat, which includes the film's condensation: 72% for Al₂O₃. These checks, and any counts of repeated searches, are from calculations in our DFT code, another code. On our DFT code's structures for 81 cases, VASP's barriers and energies differed from that code's by a mean 0.016 eV in r²SCAN+rVV10 (1.4% of their mean size), by 0.009 eV or less in HSE06-D3(BJ) and RPBE (under 1%), and by 0.031 eV in rev-vdW-DF2 (3%). In the 38 quickest of 64 cases that were repeated whole, r²SCAN+rVV10's values differed by a median 0.013 eV (1%). But three of those searches ended with another path or site, and had values up to fourfold, or 1.5 eV, apart. RPBE has no dispersion term, so can put a state that dispersion binds, as it does a large adsorbed molecule, far too high. The methods' agreement is therefore also counted without it."], "members": [{"member": "Pd", "note": "Its own record lists a doubt.", "r²SCAN+rVV10": 1.9, "HSE06-D3(BJ)": 1.92, "rev-vdW-DF2": 1.85, "RPBE": 1.69}, {"member": "Pt", "r²SCAN+rVV10": 2.19, "HSE06-D3(BJ)": 2.12, "rev-vdW-DF2": 2.09, "RPBE": 1.81}], "agreement": {"margin": 0.03, "all methods but RPBE": {"on_each_member's_sign": {"agree": 2, "disagree": 0}, "on_each_pair's_order": {"agree": 1, "disagree": 0}}, "all methods": {"on_each_member's_sign": {"agree": 2, "disagree": 0}, "on_each_pair's_order": {"agree": 1, "disagree": 0}}, "HSE06-D3(BJ) against r²SCAN+rVV10": {"on_each_member's_sign": {"agree": 2, "disagree": 0}, "on_each_pair's_order": {"agree": 1, "disagree": 0}, "mean_difference": -0.025, "mean_absolute_difference_as_percent_of_the_mean_size": 2.2, "mean_absolute_difference_in_changes_between_members_as_percent_of_their_mean_size": 31.0}, "rev-vdW-DF2 against r²SCAN+rVV10": {"on_each_member's_sign": {"agree": 2, "disagree": 0}, "on_each_pair's_order": {"agree": 1, "disagree": 0}, "mean_difference": -0.075, "mean_absolute_difference_as_percent_of_the_mean_size": 3.7, "mean_absolute_difference_in_changes_between_members_as_percent_of_their_mean_size": 17.2}, "RPBE against r²SCAN+rVV10": {"on_each_member's_sign": {"agree": 2, "disagree": 0}, "on_each_pair's_order": {"agree": 1, "disagree": 0}, "mean_difference": -0.295, "mean_absolute_difference_as_percent_of_the_mean_size": 14.4, "mean_absolute_difference_in_changes_between_members_as_percent_of_their_mean_size": 58.6}}}, {"quantity": "the largest rise on the whole way from the reactants to the products, any desorption included, in eV", "methods_and_checks": ["Plane-wave PAW DFT on slabs in VASP 6.6.1, with no zero-point terms. A learned potential proposed the structures, r²SCAN+rVV10 converged them, and any other method is a single point on those. This sort of step missed our check against measurements. Against 4 measured apparent activation energies, of silanes with silica's OH and of water with Al–CH₃, with zero-point terms added, r²SCAN+rVV10 was off by 0.27 eV on average (31% of their mean size), and too low in 2. On the same structures the error was 0.26 eV (30%) in HSE06-D3(BJ), 0.28 eV (33%) in rev-vdW-DF2, 0.48 eV (56%) in RPBE. Of 5 differences over 0.3 eV between those cases, r²SCAN+rVV10 had the right sign in 3, and was off by 0.45 eV (55%) on average. One reference was measured in supercritical CO₂, and one is our slope through two measured rates. No barrier of a metal precursor, or on a nitride, was checked. As a rough test of energies, one molecule's ligand exchanges in r²SCAN+rVV10 released this share of a whole cycle's measured heat, which includes the film's condensation: 72% for Al₂O₃. These checks, and any counts of repeated searches, are from calculations in our DFT code, another code. On our DFT code's structures for 81 cases, VASP's barriers and energies differed from that code's by a mean 0.016 eV in r²SCAN+rVV10 (1.4% of their mean size), by 0.009 eV or less in HSE06-D3(BJ) and RPBE (under 1%), and by 0.031 eV in rev-vdW-DF2 (3%). In the 38 quickest of 64 cases that were repeated whole, r²SCAN+rVV10's values differed by a median 0.013 eV (1%). But three of those searches ended with another path or site, and had values up to fourfold, or 1.5 eV, apart. RPBE has no dispersion term, so can put a state that dispersion binds, as it does a large adsorbed molecule, far too high. The methods' agreement is therefore also counted without it."], "members": [{"member": "Pd", "note": "Its own record lists a doubt.", "r²SCAN+rVV10": 2.03, "HSE06-D3(BJ)": 2.02, "rev-vdW-DF2": 1.85, "RPBE": 2.23}, {"member": "Pt", "r²SCAN+rVV10": 2.19, "HSE06-D3(BJ)": 2.12, "rev-vdW-DF2": 2.09, "RPBE": 2.56}], "agreement": {"margin": 0.03, "all methods but RPBE": {"on_each_member's_sign": {"agree": 2, "disagree": 0}, "on_each_pair's_order": {"agree": 1, "disagree": 0}}, "all methods": {"on_each_member's_sign": {"agree": 2, "disagree": 0}, "on_each_pair's_order": {"agree": 1, "disagree": 0}}, "HSE06-D3(BJ) against r²SCAN+rVV10": {"on_each_member's_sign": {"agree": 2, "disagree": 0}, "on_each_pair's_order": {"agree": 1, "disagree": 0}, "mean_difference": -0.04, "mean_absolute_difference_as_percent_of_the_mean_size": 1.9, "mean_absolute_difference_in_changes_between_members_as_percent_of_their_mean_size": 37.5}, "rev-vdW-DF2 against r²SCAN+rVV10": {"on_each_member's_sign": {"agree": 2, "disagree": 0}, "on_each_pair's_order": {"agree": 1, "disagree": 0}, "mean_difference": -0.14, "mean_absolute_difference_as_percent_of_the_mean_size": 6.6, "mean_absolute_difference_in_changes_between_members_as_percent_of_their_mean_size": 50.0}, "RPBE against r²SCAN+rVV10": {"on_each_member's_sign": {"agree": 2, "disagree": 0}, "on_each_pair's_order": {"agree": 1, "disagree": 0}, "mean_difference": 0.285, "mean_absolute_difference_as_percent_of_the_mean_size": 13.5, "mean_absolute_difference_in_changes_between_members_as_percent_of_their_mean_size": 106.2}}}, {"quantity": "the saddle's energy from the gas, in eV", "methods_and_checks": ["Plane-wave PAW DFT on slabs in VASP 6.6.1, with no zero-point terms. A learned potential proposed the structures, r²SCAN+rVV10 converged them, and any other method is a single point on those. This sort of step missed our check against measurements. Against 4 measured apparent activation energies, of silanes with silica's OH and of water with Al–CH₃, with zero-point terms added, r²SCAN+rVV10 was off by 0.27 eV on average (31% of their mean size), and too low in 2. On the same structures the error was 0.26 eV (30%) in HSE06-D3(BJ), 0.28 eV (33%) in rev-vdW-DF2, 0.48 eV (56%) in RPBE. Of 5 differences over 0.3 eV between those cases, r²SCAN+rVV10 had the right sign in 3, and was off by 0.45 eV (55%) on average. One reference was measured in supercritical CO₂, and one is our slope through two measured rates. No barrier of a metal precursor, or on a nitride, was checked. As a rough test of energies, one molecule's ligand exchanges in r²SCAN+rVV10 released this share of a whole cycle's measured heat, which includes the film's condensation: 72% for Al₂O₃. These checks, and any counts of repeated searches, are from calculations in our DFT code, another code. On our DFT code's structures for 81 cases, VASP's barriers and energies differed from that code's by a mean 0.016 eV in r²SCAN+rVV10 (1.4% of their mean size), by 0.009 eV or less in HSE06-D3(BJ) and RPBE (under 1%), and by 0.031 eV in rev-vdW-DF2 (3%). In the 38 quickest of 64 cases that were repeated whole, r²SCAN+rVV10's values differed by a median 0.013 eV (1%). But three of those searches ended with another path or site, and had values up to fourfold, or 1.5 eV, apart. RPBE has no dispersion term, so can put a state that dispersion binds, as it does a large adsorbed molecule, far too high. The methods' agreement is therefore also counted without it."], "members": [{"member": "Pd", "note": "Its own record lists a doubt.", "r²SCAN+rVV10": 0.25, "HSE06-D3(BJ)": 0.1, "rev-vdW-DF2": 0.37, "RPBE": 2.23}, {"member": "Pt", "r²SCAN+rVV10": 0.61, "HSE06-D3(BJ)": 0.42, "rev-vdW-DF2": 0.72, "RPBE": 2.56}], "agreement": {"margin": 0.03, "all methods but RPBE": {"on_each_member's_sign": {"agree": 2, "disagree": 0}, "on_each_pair's_order": {"agree": 1, "disagree": 0}}, "all methods": {"on_each_member's_sign": {"agree": 2, "disagree": 0}, "on_each_pair's_order": {"agree": 1, "disagree": 0}}, "HSE06-D3(BJ) against r²SCAN+rVV10": {"on_each_member's_sign": {"agree": 2, "disagree": 0}, "on_each_pair's_order": {"agree": 1, "disagree": 0}, "mean_difference": -0.17, "mean_absolute_difference_as_percent_of_the_mean_size": 39.5, "mean_absolute_difference_in_changes_between_members_as_percent_of_their_mean_size": 11.1}, "rev-vdW-DF2 against r²SCAN+rVV10": {"on_each_member's_sign": {"agree": 2, "disagree": 0}, "on_each_pair's_order": {"agree": 1, "disagree": 0}, "mean_difference": 0.115, "mean_absolute_difference_as_percent_of_the_mean_size": 26.7, "mean_absolute_difference_in_changes_between_members_as_percent_of_their_mean_size": 2.8}, "RPBE against r²SCAN+rVV10": {"on_each_member's_sign": {"agree": 2, "disagree": 0}, "on_each_pair's_order": {"agree": 1, "disagree": 0}, "mean_difference": 1.97, "mean_absolute_difference_as_percent_of_the_mean_size": 457.0, "mean_absolute_difference_in_changes_between_members_as_percent_of_their_mean_size": 8.3}}}, {"quantity": "the adsorption energy, in eV", "methods_and_checks": ["Plane-wave PAW DFT on slabs in VASP 6.6.1, with no zero-point terms. A learned potential proposed the structures, r²SCAN+rVV10 converged them, and any other method is a single point on those. This sort of step missed our check against measurements. Against 4 measured apparent activation energies, of silanes with silica's OH and of water with Al–CH₃, with zero-point terms added, r²SCAN+rVV10 was off by 0.27 eV on average (31% of their mean size), and too low in 2. On the same structures the error was 0.26 eV (30%) in HSE06-D3(BJ), 0.28 eV (33%) in rev-vdW-DF2, 0.48 eV (56%) in RPBE. Of 5 differences over 0.3 eV between those cases, r²SCAN+rVV10 had the right sign in 3, and was off by 0.45 eV (55%) on average. One reference was measured in supercritical CO₂, and one is our slope through two measured rates. No barrier of a metal precursor, or on a nitride, was checked. As a rough test of energies, one molecule's ligand exchanges in r²SCAN+rVV10 released this share of a whole cycle's measured heat, which includes the film's condensation: 72% for Al₂O₃. These checks, and any counts of repeated searches, are from calculations in our DFT code, another code. On our DFT code's structures for 81 cases, VASP's barriers and energies differed from that code's by a mean 0.016 eV in r²SCAN+rVV10 (1.4% of their mean size), by 0.009 eV or less in HSE06-D3(BJ) and RPBE (under 1%), and by 0.031 eV in rev-vdW-DF2 (3%). In the 38 quickest of 64 cases that were repeated whole, r²SCAN+rVV10's values differed by a median 0.013 eV (1%). But three of those searches ended with another path or site, and had values up to fourfold, or 1.5 eV, apart. RPBE has no dispersion term, so can put a state that dispersion binds, as it does a large adsorbed molecule, far too high. The methods' agreement is therefore also counted without it."], "members": [{"member": "Pd", "note": "Its own record lists a doubt.", "r²SCAN+rVV10": -1.65, "HSE06-D3(BJ)": -1.83, "rev-vdW-DF2": -1.48, "RPBE": 0.54}, {"member": "Pt", "r²SCAN+rVV10": -1.58, "HSE06-D3(BJ)": -1.7, "rev-vdW-DF2": -1.37, "RPBE": 0.76}], "agreement": {"margin": 0.03, "all methods but RPBE": {"on_each_member's_sign": {"agree": 2, "disagree": 0}, "on_each_pair's_order": {"agree": 1, "disagree": 0}}, "all methods": {"on_each_member's_sign": {"agree": 0, "disagree": 2}, "on_each_pair's_order": {"agree": 1, "disagree": 0}}, "HSE06-D3(BJ) against r²SCAN+rVV10": {"on_each_member's_sign": {"agree": 2, "disagree": 0}, "on_each_pair's_order": {"agree": 1, "disagree": 0}, "mean_difference": -0.15, "mean_absolute_difference_as_percent_of_the_mean_size": 9.3, "mean_absolute_difference_in_changes_between_members_as_percent_of_their_mean_size": 85.7}, "rev-vdW-DF2 against r²SCAN+rVV10": {"on_each_member's_sign": {"agree": 2, "disagree": 0}, "on_each_pair's_order": {"agree": 1, "disagree": 0}, "mean_difference": 0.19, "mean_absolute_difference_as_percent_of_the_mean_size": 11.8, "mean_absolute_difference_in_changes_between_members_as_percent_of_their_mean_size": 57.1}, "RPBE against r²SCAN+rVV10": {"on_each_member's_sign": {"agree": 0, "disagree": 2}, "on_each_pair's_order": {"agree": 1, "disagree": 0}, "mean_difference": 2.26, "mean_absolute_difference_as_percent_of_the_mean_size": 140.2, "mean_absolute_difference_in_changes_between_members_as_percent_of_their_mean_size": 214.3}}}, {"quantity": "the reaction energy, in eV", "methods_and_checks": ["Plane-wave PAW DFT on slabs in VASP 6.6.1, with no zero-point terms. A learned potential proposed the structures, r²SCAN+rVV10 converged them, and any other method is a single point on those. This sort of step missed our check against measurements. Against 4 measured apparent activation energies, of silanes with silica's OH and of water with Al–CH₃, with zero-point terms added, r²SCAN+rVV10 was off by 0.27 eV on average (31% of their mean size), and too low in 2. On the same structures the error was 0.26 eV (30%) in HSE06-D3(BJ), 0.28 eV (33%) in rev-vdW-DF2, 0.48 eV (56%) in RPBE. Of 5 differences over 0.3 eV between those cases, r²SCAN+rVV10 had the right sign in 3, and was off by 0.45 eV (55%) on average. One reference was measured in supercritical CO₂, and one is our slope through two measured rates. No barrier of a metal precursor, or on a nitride, was checked. As a rough test of energies, one molecule's ligand exchanges in r²SCAN+rVV10 released this share of a whole cycle's measured heat, which includes the film's condensation: 72% for Al₂O₃. These checks, and any counts of repeated searches, are from calculations in our DFT code, another code. On our DFT code's structures for 81 cases, VASP's barriers and energies differed from that code's by a mean 0.016 eV in r²SCAN+rVV10 (1.4% of their mean size), by 0.009 eV or less in HSE06-D3(BJ) and RPBE (under 1%), and by 0.031 eV in rev-vdW-DF2 (3%). In the 38 quickest of 64 cases that were repeated whole, r²SCAN+rVV10's values differed by a median 0.013 eV (1%). But three of those searches ended with another path or site, and had values up to fourfold, or 1.5 eV, apart. RPBE has no dispersion term, so can put a state that dispersion binds, as it does a large adsorbed molecule, far too high. The methods' agreement is therefore also counted without it."], "members": [{"member": "Pd", "note": "Its own record lists a doubt.", "r²SCAN+rVV10": 0.38, "HSE06-D3(BJ)": 0.19, "rev-vdW-DF2": 0.38, "RPBE": 0.84}, {"member": "Pt", "r²SCAN+rVV10": 0.38, "HSE06-D3(BJ)": 0.17, "rev-vdW-DF2": 0.37, "RPBE": 0.86}], "agreement": {"margin": 0.03, "all methods but RPBE": {"on_each_member's_sign": {"agree": 2, "disagree": 0}, "on_each_pair's_order": {"agree": 0, "disagree": 0, "too_close_to_tell": 1}}, "all methods": {"on_each_member's_sign": {"agree": 2, "disagree": 0}, "on_each_pair's_order": {"agree": 0, "disagree": 0, "too_close_to_tell": 1}}, "HSE06-D3(BJ) against r²SCAN+rVV10": {"on_each_member's_sign": {"agree": 2, "disagree": 0}, "on_each_pair's_order": {"agree": 0, "disagree": 0, "too_close_to_tell": 1}, "mean_difference": -0.2, "mean_absolute_difference_as_percent_of_the_mean_size": 52.6, "mean_absolute_difference_in_changes_between_members_as_percent_of_their_mean_size": null}, "rev-vdW-DF2 against r²SCAN+rVV10": {"on_each_member's_sign": {"agree": 2, "disagree": 0}, "on_each_pair's_order": {"agree": 0, "disagree": 0, "too_close_to_tell": 1}, "mean_difference": -0.005, "mean_absolute_difference_as_percent_of_the_mean_size": 1.3, "mean_absolute_difference_in_changes_between_members_as_percent_of_their_mean_size": null}, "RPBE against r²SCAN+rVV10": {"on_each_member's_sign": {"agree": 2, "disagree": 0}, "on_each_pair's_order": {"agree": 0, "disagree": 0, "too_close_to_tell": 1}, "mean_difference": 0.47, "mean_absolute_difference_as_percent_of_the_mean_size": 123.7, "mean_absolute_difference_in_changes_between_members_as_percent_of_their_mean_size": null}}}]}